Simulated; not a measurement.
{"formula": "NpHCl2", "space_group": "P6_3/mmc", "property": "effective masses", "method": {"name": "r²SCAN+rVV10 without spin–orbit coupling or phonons, as the bare bands' conductivity masses, averaged over each edge's carriers at 300 K", "program": "The DFT code and BoltzTraP2 26.3.1"}, "notes": ["A carrier's mass is the harmonic mean over directions.", "The distance to the next band is the least at one k-point, among the states within 0.1 eV of the edge.", "The masses are averaged over magnetic domains.", "The moments are held in their order, which a real crystal may have lost at 300 K. Another order, even of nearly the same energy, can halve or double a heavy mass.", "Values are capped at 50 mₑ. A heavier mass is only rough, and the interpolation's noise can make it far too light.", "In reality an actinide's 5f bands are much changed by spin–orbit coupling and by correlation, which are left out, so the figures for any edge that is made of them are only a rough guide.", "The remaining notes are on the crystal's structure and ground state.", "A partly filled 5f shell has several states in r²SCAN, and a calculation can end in one that is up to 0.1 eV per atom above the lowest, with another gap and another ranking of the magnetic orders.", "The ground state's moments on neptunium are the spins alone, without the orbital moments that spin–orbit coupling brings. The real moments on neptunium, and their order, may be quite different, or they may vanish.", "r²SCAN puts the filled 5f levels of neptunium too high and the empty ones too low, so the real gap may be much wider than r²SCAN's, as it was by 1.5 to 2 eV in our tests of three dioxides.", "With spin–orbit coupling a gap in r²SCAN+rVV10 is usually too narrow, so it needn't be nearer the real one than the gap without.", "r²SCAN+rVV10 can choose the wrong magnetic order, or give one to a crystal that really has none."], "caution": "Some of these results are doubtful; see the notes after them.", "values": {"electron_mass_mₑ": 8.8, "electron_masses_by_direction_mₑ": {"in the ab plane": 5.9, "along c": "over 50"}, "electron_density_of_states_mass_mₑ": 15, "effective_density_of_conduction_states_at_300_K_per_cm3": 1.5e+21, "distance_to_the_next_conduction_band_of_its_spin_eV": 0.0, "hole_mass_mₑ": 14, "hole_masses_by_direction_mₑ": {"in the ab plane": 9.4, "along c": "over 50"}, "hole_mass_within_layers_mₑ": 9.3, "hole_density_of_states_mass_mₑ": 18, "effective_density_of_valence_states_at_300_K_per_cm3": 1.9e+21, "distance_to_the_next_valence_band_of_its_spin_eV": 0.0}, "structure": {"cell": {"a": 3.897, "c": 12.899}, "sites": [["Np", "2b", 0, 0, 0.25], ["H", "2c", "1/3", "2/3", 0.25], ["Cl", "4f", "1/3", "2/3", 0.6117]], "relaxed_in": "r²SCAN+rVV10", "starting_structure": "a calculated one from the Alexandria database"}, "ground_state": {"method": "r²SCAN+rVV10", "program": "dft", "energy_above_hull_meV_per_atom": 9, "magnetic_order": "antiferromagnetic"}, "notes_on_the_results": {"notes": ["Electrons: 5.89 mₑ in the ab plane and 530 along c, with a harmonic mean of 8.78. Their density-of-states mass, with all bands and valleys, is 15.4 mₑ. At the edge's own wavevector, the next band of its spin lies 0.04 eV higher. Among the states within 0.1 eV of the edge, that vertical distance falls to zero.", "Holes: 9.36 mₑ in the ab plane and 1000 along c, with a harmonic mean of 14.0. Within the layers the harmonic mean is 9.35. Their density-of-states mass, with all bands and valleys, is 17.9 mₑ. At the edge's own wavevector, the next band of its spin lies 0.02 eV lower. Among the states within 0.1 eV of the edge, that vertical distance falls to zero.", "The gap of these bands, 1.73 eV, is well under HSE06's, 3.47, so their edges may be other states than the real ones, or have other shapes.", "The magnetic cell is twice as large as the crystal's primitive cell. That folds the bands, so the next band can be the same one, brought from another wavevector.", "The remaining notes are on the crystal's structure and ground state.", "In its magnetic order, a distortion shifts atoms by up to 0.04 Å, which is averaged out in the structure that is given."], "on_the_method": {"known_error": "We have no test on magnets or on bands as narrow as its electrons' and holes', whose masses depend strongly on the functional, and whose real carriers often hop as small polarons."}}, "run_times": {"this_property": ["r²SCAN+rVV10 single point with band energies, 5 runs (16 atoms, 120 k-points, spin-polarised): from 2.9 min (bands at 320 k-points) to 10 min (bands at 243 k-points) on 16 vCPUs, summing to 28 min.", "BoltzTraP2, band interpolation and Boltzmann transport (16 atoms, 28 bands, 270 irreducible k-points): 7 s on 4 vCPUs (AMD EPYC).", "Together these used 7.4 vCPU-hours."]}}